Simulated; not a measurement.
{"formula": "RbCuCoSe3", "space_group": "P2_1/m", "property": "orbital make-up of the electronic states", "method": {"name": "r²SCAN, with Löwdin's projections of the states", "program": "our DFT code", "known_error": "In our tests on 61 crystals, our DFT code and VASP agreed within 0.05 eV on a centre and 1 point on a share nine times in ten, but another choice of orbitals often changes a share by 10 to 60% of itself, and typically moves a centre by 0.1 eV, or by 0.3 for an early metal's d and 0.7 for a metal's p."}, "notes": ["Our DFT code projects the states on free atoms' orbitals, made orthogonal by Löwdin's method, and our own script averages over energy, so counts and shares are approximate.", "A shell's centre is the mean energy of the middle 80% of its filled states, over all its element's atoms, and its marks are the means around their 10% and 90% points. Its count includes its share of the bonds, so a formally empty shell has one too.", "Energies are from the Fermi level, and states are counted down to −12 eV, or −17 for Rb 4p and Se 4p. A shell may have gaps between its marks, so its centre is a mean and needn't be a level. Weight in a distant band can pull a mark far out, and the centre too.", "Densities of states are of both spins, and are converged to about 5%, except beside narrow peaks and in dips. Those at the Fermi level are averaged over about 0.1 eV, so beside a steep edge they take in its tail.", "The empty d shell of Rb isn't projected on, though those of Ca, Sr and Ba are. So the other atoms' figures take in part of that weight, and can read up to about a fifth higher than they would beside one of those three.", "The rest of the states lies in shells that aren't named, such as most elements' outer s, or in no orbital, as between the atoms. Most metals' empty p shells aren't projected on, so their neighbours' counts and shares take in part of that weight.", "These states are calculated without spin–orbit coupling, which would split Rb 4p and Se 4p."], "structure": {"cell": {"a": 8.521, "b": 3.667, "c": 9.736, "beta": 116.13}, "sites": [["Rb", "2e", 0.0274, 0.25, 0.2639], ["Cu", "2e", 0.528, 0.25, 0.5993], ["Co", "2e", 0.4747, 0.25, 0.1465], ["Se", "2e", 0.3543, 0.25, 0.8756], ["Se", "2e", 0.6668, 0.25, 0.426], ["Se", "2e", 0.72, 0.25, 0.8635]], "relaxed_in": "r²SCAN", "starting_structure": "a calculated one from the Open Quantum Materials Database"}, "values": {"filled_shells": {"Rb 4p": {"electrons_per_atom": 6.0, "centre_eV": -11.61, "lower_mark_eV": -12.0, "upper_mark_eV": -11.5}, "Cu 3d": {"electrons_per_atom": 9.6, "centre_eV": -2.6, "lower_mark_eV": -4.1, "upper_mark_eV": -1.0}, "Co 3d": {"electrons_per_atom": 7.7, "centre_eV": -1.62, "lower_mark_eV": -3.6, "upper_mark_eV": -0.6}, "Se 4p": {"electrons_per_atom": 4.7, "centre_eV": -3.15, "lower_mark_eV": -5.3, "upper_mark_eV": -0.6}}, "states_at_the_fermi_level_per_eV_per_atom": 0.5, "mean_states_per_eV_per_atom_in_ranges_from_the_fermi_level": {"−1.5 to 0 eV": 1.05, "−0.3 to 0 eV": 0.47, "0 to 0.3 eV": 0.35, "0 to 1.5 eV": 0.31}, "shares_at_the_fermi_level_percent": {"Se 4p": 54, "Co 3d": 26, "Cu 3d": 16, "the rest": 4}, "states_at_the_fermi_level_per_eV_per_atom_of_its_element": {"Cu 3d": 0.5, "Co 3d": 0.79, "Se 4p": 0.54}}, "ground_state": {"method": "r²SCAN", "program": "our DFT code", "energy_above_hull_meV_per_atom": 54, "magnetic_order": "none"}, "notes_on_the_results": {"notes": ["Within 1.5 eV of the Fermi level the density of states, per eV and atom and averaged over about 0.1 eV, is highest (1.52) at −1.00 eV. It stays above half of that from −1.98 to −0.33 eV, which reaches beyond those 1.5 eV. Unaveraged, it is under 0.002, as in a gap or a very light band, from about +0.72 to +1.07 eV."]}, "run_times": {"this_property": ["Our DFT code, r²SCAN single point with density of states (12 atoms, 200 k-points, 1,296-point k-mesh for the density of states): 77 s on 16 vCPUs (Intel Xeon)."]}}